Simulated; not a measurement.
{"formula": "YRh", "space_group": "Pm-3m", "property": "magnetic order and moments", "units": {"net spin moment": "μB per formula unit", "spin moment of Rh": "μB"}, "notes": ["An atom's calculated moment is the spin within a sphere whose radius is about 0.4 of its shortest bond. That isn't what is measured: in an ionic crystal it leaves out part of the ion's spin, a tenth in one test. So no difference from a measured moment is worked out.", "The measured volume is a single paper's, mostly at room temperature, and other papers' can differ from it by 1 or 2%.", "A ground state's magnetic order is among collinear orders.", "A ground state's net spin moment is of the spins alone.", "A ground state's spin moment of Rh is of the spin within an atomic sphere.", "A hybrid's magnetic order is among a few collinear orders from r²SCAN's search.", "The starting structure is a measured one from the Crystallography Open Database, with 2 atoms in the primitive cell.", "Each ground state has the lowest of a few collinear magnetic orders, which needn't be the real crystal's.", "A method without structure_from relaxed the crystal itself. Its time sums all of its runs on this crystal, with any search of magnetic orders. A method with structure_from starts from that ground state, whose runs its time leaves out, and so does one with relaxed_again_from, which then relaxes the crystal by its own method. Runs on elements and free atoms, which many crystals share, are mostly left out too. Machines differ, so like runs' times can differ severalfold. K-points are counted before symmetry."], "calculated": {"the local density approximation": [{"method": "LDA", "program": "our DFT code", "values": {"magnetic order": "none", "net spin moment": 0.0, "spin moment of Rh": 0.0}, "volume_above_measured_percent": -4.9, "vCPU_hours": 0.027, "longest_run": "Our DFT code, LDA relaxation (2 atoms, 5,488 k-points, 2 steps): 6 s on 4 vCPUs (Intel Xeon)"}], "GGAs": [{"method": "BLYP", "program": "our DFT code", "values": {"magnetic order": "none", "net spin moment": 0.0, "spin moment of Rh": 0.0}, "volume_above_measured_percent": 6.9, "vCPU_hours": 0.03, "longest_run": "Our DFT code, BLYP relaxation (2 atoms, 5,324 k-points, 4 steps): 8 s on 4 vCPUs (Intel Xeon)"}, {"method": "PBE", "program": "VASP 6.6.1", "values": {"magnetic order": "none", "net spin moment": 0.0, "spin moment of Rh": 0.0}, "volume_above_measured_percent": 2.4}, {"method": "PBE", "program": "our DFT code", "values": {"magnetic order": "none", "net spin moment": 0.0, "spin moment of Rh": 0.0}, "volume_above_measured_percent": 2.4, "vCPU_hours": 0.024, "longest_run": "Our DFT code, PBE relaxation (2 atoms, 2,916 k-points, 4 steps): 4 s on 4 vCPUs (AMD EPYC)"}, {"method": "PBEsol", "program": "our DFT code", "values": {"magnetic order": "none", "net spin moment": 0.0, "spin moment of Rh": 0.0}, "volume_above_measured_percent": -2.1, "vCPU_hours": 0.026, "longest_run": "Our DFT code, PBEsol relaxation (2 atoms, 5,488 k-points, 4 steps): 5 s on 4 vCPUs (AMD EPYC)"}, {"method": "PBEsol", "program": "VASP 6.6.1", "values": {"magnetic order": "none", "net spin moment": 0.0, "spin moment of Rh": 0.0}, "volume_above_measured_percent": -2.0}, {"method": "revPBE", "program": "our DFT code", "values": {"magnetic order": "none", "net spin moment": 0.0, "spin moment of Rh": 0.0}, "volume_above_measured_percent": 4.3, "vCPU_hours": 0.026, "longest_run": "Our DFT code, revPBE relaxation (2 atoms, 5,324 k-points, 4 steps): 5 s on 4 vCPUs (AMD EPYC)"}, {"method": "RPBE", "program": "our DFT code", "values": {"magnetic order": "none", "net spin moment": 0.0, "spin moment of Rh": 0.0}, "volume_above_measured_percent": 5.1, "vCPU_hours": 0.028, "longest_run": "Our DFT code, RPBE relaxation (2 atoms, 5,324 k-points, 4 steps): 8 s on 4 vCPUs (Intel Xeon)"}], "GGAs with dispersion forces": [{"method": "BEEF-vdW", "program": "VASP 6.6.1", "values": {"magnetic order": "none", "net spin moment": 0.0, "spin moment of Rh": 0.0}, "volume_above_measured_percent": 3.7}, {"method": "optB86b-vdW", "program": "VASP 6.6.1", "values": {"magnetic order": "none", "net spin moment": 0.0, "spin moment of Rh": 0.0}, "volume_above_measured_percent": -0.3}, {"method": "PBE+D3", "program": "our DFT code", "values": {"magnetic order": "none", "net spin moment": 0.0, "spin moment of Rh": 0.0}, "volume_above_measured_percent": -1.4, "vCPU_hours": 0.026, "longest_run": "Our DFT code, PBE+D3 relaxation (2 atoms, 5,488 k-points, 4 steps): 5 s on 4 vCPUs (AMD EPYC)"}, {"method": "rev-vdW-DF2", "program": "VASP 6.6.1", "values": {"magnetic order": "none", "net spin moment": 0.0, "spin moment of Rh": 0.0}, "volume_above_measured_percent": 0.1}, {"method": "revPBE+D3", "program": "our DFT code", "values": {"magnetic order": "none", "net spin moment": 0.0, "spin moment of Rh": 0.0}, "volume_above_measured_percent": -2.7, "vCPU_hours": 0.027, "longest_run": "Our DFT code, revPBE+D3 relaxation (2 atoms, 5,488 k-points, 4 steps): 5 s on 4 vCPUs (AMD EPYC)"}, {"method": "rVV10", "program": "VASP 6.6.1", "values": {"magnetic order": "none", "net spin moment": 0.0, "spin moment of Rh": 0.0}, "volume_above_measured_percent": 4.2}, {"method": "vdW-DF-cx", "program": "VASP 6.6.1", "values": {"magnetic order": "none", "net spin moment": 0.0, "spin moment of Rh": 0.0}, "volume_above_measured_percent": -2.3}, {"method": "vdW-DF2", "program": "VASP 6.6.1", "values": {"magnetic order": "none", "net spin moment": 0.0, "spin moment of Rh": 0.0}, "volume_above_measured_percent": 9.6}, {"method": "vdW-DF3-opt2", "program": "VASP 6.6.1", "values": {"magnetic order": "none", "net spin moment": 0.0, "spin moment of Rh": 0.0}, "volume_above_measured_percent": -0.3}], "meta-GGAs": [{"method": "LAK", "program": "VASP 6.6.1", "values": {"magnetic order": "none", "net spin moment": 0.0, "spin moment of Rh": 0.0}, "volume_above_measured_percent": 6.3}, {"method": "MS2", "program": "VASP 6.6.1", "values": {"magnetic order": "none", "net spin moment": 0.0, "spin moment of Rh": 0.0}, "volume_above_measured_percent": 0.2}, {"method": "revTPSS", "program": "VASP 6.6.1", "values": {"magnetic order": "none", "net spin moment": 0.0, "spin moment of Rh": 0.0}, "volume_above_measured_percent": -0.8}, {"method": "r²SCAN", "program": "our DFT code", "values": {"magnetic order": "none", "net spin moment": 0.0, "spin moment of Rh": 0.0}, "volume_above_measured_percent": 0.8, "vCPU_hours": 0.056, "longest_run": "Our DFT code, r²SCAN relaxation (2 atoms, 2,916 k-points, spin-polarised, 4 steps): 12 s on 4 vCPUs (Intel Xeon)"}, {"method": "r²SCAN", "program": "VASP 6.6.1", "values": {"magnetic order": "none", "net spin moment": 0.0, "spin moment of Rh": 0.0}, "volume_above_measured_percent": 1.0}, {"method": "r²SCAN", "program": "ABINIT 10.8.3", "values": {"magnetic order": "none", "net spin moment": 0.0, "spin moment of Rh": 0.0}, "volume_above_measured_percent": 0.9}, {"method": "r²SCAN+D3", "program": "our DFT code", "values": {"magnetic order": "none", "net spin moment": 0.0, "spin moment of Rh": 0.0}, "volume_above_measured_percent": -0.9, "vCPU_hours": 0.038, "longest_run": "Our DFT code, r²SCAN+D3 relaxation (2 atoms, 2,916 k-points, spin-polarised, 4 steps): 6 s on 4 vCPUs (AMD EPYC)"}, {"method": "r²SCAN+D4", "program": "our DFT code", "values": {"magnetic order": "none", "net spin moment": 0.0, "spin moment of Rh": 0.0}, "volume_above_measured_percent": -0.2, "vCPU_hours": 0.039, "longest_run": "Our DFT code, r²SCAN+D4 relaxation (2 atoms, 2,916 k-points, spin-polarised, 4 steps): 7 s on 4 vCPUs (AMD EPYC)"}, {"method": "r²SCAN+rVV10", "program": "our DFT code", "values": {"magnetic order": "none", "net spin moment": 0.0, "spin moment of Rh": 0.0}, "volume_above_measured_percent": -0.4, "vCPU_hours": 0.037, "longest_run": "Our DFT code, r²SCAN+rVV10 relaxation (2 atoms, 2,916 k-points, spin-polarised, 4 steps): 6 s on 4 vCPUs (AMD EPYC)"}, {"method": "SCAN", "program": "VASP 6.6.1", "values": {"magnetic order": "none", "net spin moment": 0.0, "spin moment of Rh": 0.0}, "volume_above_measured_percent": -0.3}], "hybrid functionals": [{"method": "B3LYP", "program": "our DFT code", "values": {"magnetic order": "none", "net spin moment": 0.0, "spin moment of Rh": 0.0}, "volume_above_measured_percent": 4.1, "vCPU_hours": 1.2, "longest_run": "Our DFT code, B3LYP relaxation (2 atoms, 1,024 k-points, 5 steps): 97 s on 16 vCPUs (Intel Xeon)"}, {"method": "HSE06", "program": "our DFT code", "values": {"magnetic order": "none", "net spin moment": 0.0, "spin moment of Rh": 0.0}, "volume_above_measured_percent": 0.2, "vCPU_hours": 0.73, "longest_run": "Our DFT code, HSE06 relaxation (2 atoms, 1,024 k-points, 4 steps): 51 s on 16 vCPUs (AMD EPYC)"}, {"method": "HSE06", "program": "VASP 6.6.1", "qualified_as": {"magnetic order": "with moments that are too faint to trust"}, "values": {"magnetic order": "ferromagnetic", "net spin moment": 0.1, "spin moment of Rh": 0.14}, "volume_above_measured_percent": 0.9}, {"method": "HSE06+D3", "program": "our DFT code", "values": {"magnetic order": "none", "net spin moment": 0.0, "spin moment of Rh": 0.0}, "volume_above_measured_percent": -4.9, "vCPU_hours": 1.2, "longest_run": "Our DFT code, HSE06+D3 relaxation (2 atoms, 1,024 k-points, 5 steps): 2.7 min on 16 vCPUs (Intel Xeon)"}, {"method": "HSEsol", "program": "our DFT code", "values": {"magnetic order": "none", "net spin moment": 0.0, "spin moment of Rh": 0.0}, "volume_above_measured_percent": -2.6, "vCPU_hours": 1.1, "longest_run": "Our DFT code, HSEsol relaxation (2 atoms, 1,024 k-points, 5 steps): 88 s on 16 vCPUs (AMD EPYC)"}, {"method": "PBE0", "program": "our DFT code", "values": {"magnetic order": "none", "net spin moment": 0.0, "spin moment of Rh": 0.0}, "volume_above_measured_percent": 0.3, "vCPU_hours": 1.1, "longest_run": "Our DFT code, PBE0 single point (2 atoms, 1,024 k-points, spin-polarised): 71 s on 16 vCPUs (AMD EPYC)"}, {"method": "r²SCAN0", "program": "our DFT code", "qualified_as": {"magnetic order": "its energy against the other sort of order wasn't established"}, "values": {"magnetic order": "ferromagnetic", "net spin moment": 0.15, "spin moment of Rh": 0.54}, "volume_above_measured_percent": 0.6, "vCPU_hours": 2.2, "longest_run": "Our DFT code, r²SCAN0 single point (2 atoms, 1,024 k-points, spin-polarised): 2.4 min on 16 vCPUs (Intel Xeon)"}, {"method": "r²SCANh", "program": "our DFT code", "qualified_as": {"magnetic order": "its energy against the other sort of order wasn't established"}, "values": {"magnetic order": "ferromagnetic", "net spin moment": 0.13, "spin moment of Rh": 0.26}, "volume_above_measured_percent": 0.6, "vCPU_hours": 1.7, "longest_run": "Our DFT code, r²SCANh relaxation (2 atoms, 1,024 k-points, spin-polarised, 4 steps): 2.2 min on 16 vCPUs (Intel Xeon)"}]}, "without_a_value": [{"methods": ["AM05 in VASP"], "why": "Our set-up doesn't run it."}, {"methods": ["optB88-vdW in VASP"], "why": "Our set-up doesn't run it."}, {"methods": ["r²SCAN-L in VASP"], "why": "Our set-up doesn't run it."}, {"methods": ["OFR2 in VASP"], "why": "Our set-up doesn't run it."}]}